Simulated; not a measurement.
{"title": "GaCH₃(g) + H* → GaH(CH₃)*, at a surface Ga atom on H-covered GaN(0001)", "sort": "insertion in a surface bond", "process": "epitaxy on GaN from the vapour, or its doping, pretreatment or contamination", "equation": "GaCH₃(g) + H* → GaH(CH₃)*", "surface": "H-covered GaN(0001): the face that ends in Ga. Three top atoms in four bear H. The site is a surface Ga atom. In the equation, * marks a group on the surface.", "molecules": ["monomethylgallium"], "series": [{"series": "insertion in a surface bond, as the reaction changes (crystal: GaN; face: (0001); cover of the other sites: H; at a surface Ga atom, with one top atom in four uncovered)", "what_changes": "the reaction", "here": "GaCH₃(g) + H* → GaH(CH₃)*"}, {"series": "insertion in a surface bond, as the crystal changes (reaction: GaCH₃(g) + H* → GaH(CH₃)*; face: (0001); cover of the other sites: H)", "what_changes": "the crystal", "here": "GaN, at a surface Ga atom, with one top atom in four uncovered"}, {"series": "insertion in a surface bond, as the face changes (reaction: GaCH₃(g) + H* → GaH(CH₃)*; crystal: GaN; cover of the other sites: H)", "what_changes": "the face", "here": "(0001), at a surface Ga atom, with one top atom in four uncovered"}], "method": {"slab": "The slab has 8 atomic layers, and was built at the bulk's r²SCAN+rVV10 lattice constants. Its lowest two layers are held, as is the underside's ending of H on three dangling bonds in four and BF₃ on the fourth. The top's reconstruction and cover were chosen, and weren't tested against others. For this record DFT relaxed all but the 45 held atoms of the slab's 126 (Ga₄₈B₃N₄₈H₁₈F₉), in a periodic cell of 11.01 by 11.01 Å at 120° (1.05 nm²) that is 27.5 Å high.", "dft": "Plane-wave PAW DFT in our DFT code, with a cutoff of 570 eV (around which the plane waves fade out), a 2×2 mesh of k-points shifted from Γ by 0.5 and 0.5 of a step, Gaussian smearing of 0.02 eV and a dipole correction. Each gas is one molecule in a box, at the same cutoff. Structures were converged on r²SCAN+rVV10's own forces, to 0.03 eV/Å unless a doubt says otherwise, by our optimiser, in which a learned potential only chooses the next point. Each energy is then a single point with a search for lower electronic states, magnetic ones included. The values in HSE06-D3(BJ), rev-vdW-DF2, RPBE and ωB97M-V are such single points on r²SCAN+rVV10's structures, and not those methods' own minima or saddles. RPBE has no dispersion term, so can put a state that dispersion binds, as it does a large adsorbed molecule, far too high.", "search": "Paths were searched with the potential PET-MAD (PET-MAD-S 1.6, learned from r²SCAN without spin), with D3(BJ) added. From 1 choice of reacting atoms it relaxed 112 poses with the bonds half made, tried to climb from 22 of them to saddles, and drove the bonds from 10 other starts, and found 16 paths, repeats included. 2 of the lowest paths were then tried in DFT. The record gives one that runs downhill from the gas if there is one, and otherwise the lowest, preferring those without side reactions. Each saddle has a negative curvature in DFT, and was followed down on both sides. A lower path, or another reaction altogether, may exist. Any barrier between the gas and the path's start wasn't searched for in DFT.", "zero_point_terms": "They are harmonic, from the vibrations of 10 atoms at and around the reacting bonds, with all the others held. Each is for r²SCAN+rVV10's own states, and needn't suit a method whose value is between others.", "warnings": "The optimiser's points go through the program's interface for dynamics, which can warn of a trajectory's energy whenever the search jumps to an unrelated structure. A real change of electronic state at a given structure shows against its single point, and is then listed as a doubt."}, "known_errors": ["This sort of step hasn't been checked against measurements. Where 17 of our saddles' energies from the gas were set against experiments, mostly for small molecules on silicon and metals, r²SCAN+rVV10 was off by 0.38 eV on average (70% of their mean size), and too low in 16. On the same structures the error was 0.30 eV (55%) in rev-vdW-DF2, 0.28 eV (51%) in RPBE.", "In 94 random steps of this kind, a second search with two to four times the tries found a path more than 0.1 eV lower, or one with no barrier, in 6, where barriers averaged 1.0 eV. Six slower ones hadn't ended, and neither search can find a mechanism that wasn't among its routes.", "On our structures, mostly of non-metals, VASP's single points repeated 133 of r²SCAN+rVV10's barriers to 0.008 eV on average (1% of their mean size), and 159 reaction energies to 0.012 eV (1%). A finer k-mesh moved such values by under 0.01 eV on average (under 1%), and by 0.17 eV at most.", "Energies are electronic ones, extrapolated to no smearing, with no zero-point, thermal or entropy terms and no spin–orbit coupling. They hold for this slab and coverage, and the slab's size wasn't varied for this case."], "doubts": ["Some of these results are doubtful; see the notes after them."], "reacting_bonds": {"site_and_mechanism": "the Ga atom enters the Ga–H bond", "bonds_to_form": ["Ga127–Ga6", "Ga127–H125"], "bonds_to_break": ["Ga6–H125"]}, "outcome": "One saddle was found on the path.", "values": [{"quantity": "barrier", "definition": "The energy of the saddle less that of the path's start.", "eV": {"r²SCAN+rVV10": 1.51, "HSE06-D3(BJ)": 1.55, "rev-vdW-DF2": 1.39, "RPBE": 1.36, "ωB97M-V": 1.69}, "agreement": "The slab's 4 methods with dispersion span 0.30 eV, or 20% of r²SCAN+rVV10's value.", "zero_point_term_to_add_eV": {"r²SCAN+rVV10": -0.03}}, {"quantity": "saddle's energy from the gas", "definition": "The energy of the saddle less that of the reactants apart. It's negative where the saddle lies below the gas's level.", "eV": {"r²SCAN+rVV10": -0.99, "HSE06-D3(BJ)": -0.96, "rev-vdW-DF2": -0.7, "RPBE": -0.2, "ωB97M-V": -0.5}, "agreement": "The slab's 4 methods with dispersion agree on the sign, and span 0.49 eV, or 49% of r²SCAN+rVV10's value. RPBE, without dispersion, has the same sign as r²SCAN+rVV10.", "zero_point_term_to_add_eV": {"r²SCAN+rVV10": 0.07}}, {"quantity": "reverse barrier, with further reactions", "definition": "The energy of the saddle less that of the path's end. It isn't that of the equation as written, since other bonds have changed too (in the path's end, Ga10–C128, H120–Ga127 and H126–Ga127 formed, and Ga127–C128 parted).", "eV": {"r²SCAN+rVV10": 1.32, "HSE06-D3(BJ)": 1.39, "rev-vdW-DF2": 1.19, "RPBE": 0.98, "ωB97M-V": 1.53}, "agreement": "The slab's 4 methods with dispersion span 0.34 eV, or 26% of r²SCAN+rVV10's value.", "zero_point_term_to_add_eV": {"r²SCAN+rVV10": -0.03}}, {"quantity": "adsorption energy", "definition": "The energy of the path's start less that of the reactants apart. It's negative where the gas binds, before it reacts. Only places near the reacting sites were searched.", "eV": {"r²SCAN+rVV10": -2.5, "HSE06-D3(BJ)": -2.51, "rev-vdW-DF2": -2.09, "RPBE": -1.56, "ωB97M-V": -2.19}, "agreement": "The slab's 4 methods with dispersion agree on the sign, and span 0.42 eV, or 17% of r²SCAN+rVV10's value. RPBE, without dispersion, has the same sign as r²SCAN+rVV10.", "zero_point_term_to_add_eV": {"r²SCAN+rVV10": 0.1}}, {"quantity": "reaction energy, with further reactions", "definition": "The energy of the path's end less that of the reactants apart. It's negative where the step releases energy. The product is the minimum in which this path ends, and may not be the lowest. It isn't that of the equation as written, since other bonds have changed too (in the path's end, Ga10–C128, H120–Ga127 and H126–Ga127 formed, and Ga127–C128 parted).", "eV": {"r²SCAN+rVV10": -2.31, "HSE06-D3(BJ)": -2.35, "rev-vdW-DF2": -1.89, "RPBE": -1.18, "ωB97M-V": -2.03}, "agreement": "The slab's 4 methods with dispersion agree on the sign, and span 0.46 eV, or 20% of r²SCAN+rVV10's value. RPBE, without dispersion, has the same sign as r²SCAN+rVV10.", "zero_point_term_to_add_eV": {"r²SCAN+rVV10": 0.1}}], "rate_constants": {"about": "log₁₀ of rates in s⁻¹ over one saddle at one site, by harmonic transition-state theory. Each takes its method's energies, and r²SCAN+rVV10's quantum vibrations of the atoms that the zero-point terms cover, with those under 50 cm⁻¹ raised to that. The spread is that of the methods with dispersion. It isn't the whole error, since tunnelling, other paths, anharmonic motion and the other atoms' entropy are left out. None is given where a barrier is too low for the theory, or from a molecule that the method binds by under 3kT. They haven't been checked against measurements, and aren't rates of growth or etching.", "tables": [{"of": "From the gas over the saddle. It's for a free site and an ideal gas at 1 Torr, and holds while adsorbed molecules mostly desorb again. None is given where they would mostly fill the site.", "rates": [{"celsius": 700, "log10_per_second": {"r²SCAN+rVV10": null, "HSE06-D3(BJ)": null, "rev-vdW-DF2": null, "RPBE": 2.1, "ωB97M-V": 3.7}}, {"celsius": 900, "log10_per_second": {"r²SCAN+rVV10": null, "HSE06-D3(BJ)": null, "rev-vdW-DF2": 4.3, "RPBE": 2.1, "ωB97M-V": 3.4}}, {"celsius": 1100, "log10_per_second": {"r²SCAN+rVV10": null, "HSE06-D3(BJ)": null, "rev-vdW-DF2": 4.0, "RPBE": 2.2, "ωB97M-V": 3.3}}]}, {"of": "From the path's start over the saddle. The molecule can desorb instead, so this doesn't rank gases by how readily they react.", "rates": [{"celsius": 700, "log10_per_second": {"r²SCAN+rVV10": 5.2, "HSE06-D3(BJ)": 4.9, "rev-vdW-DF2": 5.8, "RPBE": 5.9, "ωB97M-V": 4.2}, "spread_in_decades": 1.6}, {"celsius": 900, "log10_per_second": {"r²SCAN+rVV10": 6.5, "HSE06-D3(BJ)": 6.3, "rev-vdW-DF2": 7.0, "RPBE": 7.1, "ωB97M-V": 5.7}, "spread_in_decades": 1.3}, {"celsius": 1100, "log10_per_second": {"r²SCAN+rVV10": 7.4, "HSE06-D3(BJ)": 7.3, "rev-vdW-DF2": 7.9, "RPBE": 8.0, "ωB97M-V": 6.8}, "spread_in_decades": 1.1}]}]}, "states": {"about": "All of these are r²SCAN+rVV10's, unless a key names another method. An atom's number is its place in the cell, and a bonded neighbour is any atom within about 1.3 times the sum of the covalent radii, which at a saddle can be a mere contact. Energies count from the surface before the step, with any arriving gas far away. An imaginary wavenumber is from DFT's curvature along a direction that the optimiser's model gave, so its size is a lower limit. Stiff vibrations are the harmonic ones above 1300 cm⁻¹, of the atoms around the reacting bonds alone. A slab's gap and edges are those of the whole thin slab at its k-points, surface states and underside included, so they aren't the material's own. Those points omit Γ, so they can overstate even the slab's gap, and serve only to compare states. Where a molecule has no bound empty level, its LUMO is a state of its box. The dipole is the whole cell's, and is positive where its positive end is on top.", "in_order": [{"state": "the surface before the step", "is": "a minimum", "lengths_Å": {"Ga6–H125": 1.55}, "stiff_vibrations_per_cm": [1991], "bonded_neighbours_Å": {"Ga6": "H125 1.55, N17 1.96, N16 1.98, N20 1.99", "H125": "Ga6 1.55"}, "bader_charges_e": {"Ga6": 1.49, "H125": -0.37}, "gap_eV": {"r²SCAN+rVV10": 3.24, "HSE06-D3(BJ)": 4.14}, "band_edges_from_the_vacuum_eV": {"r²SCAN+rVV10": {"highest_filled": -7.14, "lowest_empty": -3.9}, "HSE06-D3(BJ)": {"highest_filled": -7.67, "lowest_empty": -3.53}}, "dipole_e_Å": 0.63}, {"state": "the arriving gas", "is": "a molecule of GaCH₃", "stiff_vibrations_per_cm": [1422, 1423, 2992, 3069, 3071], "bonded_neighbours_Å": {"Ga127": "C128 2.02"}, "bader_charges_e": {"Ga127": 0.51}, "homo_lumo_gap_eV": {"r²SCAN+rVV10": 3.1, "HSE06-D3(BJ)": 3.63}}, {"state": "the path's start", "is": "a minimum", "energy_eV": -2.5, "lengths_Å": {"Ga127–Ga6": 3.09, "Ga127–H125": 1.95, "Ga6–H125": 1.65}, "stiff_vibrations_per_cm": [1443, 1445, 1568, 3041, 3125, 3137], "bonded_neighbours_Å": {"Ga6": "H125 1.65, N20 1.93, N17 1.94, N16 1.95", "H125": "Ga6 1.65, Ga127 1.95", "Ga127": "H125 1.95, H120 1.95, C128 1.95, Ga10 2.45"}, "bader_charges_e": {"Ga6": 1.56, "H125": -0.45, "Ga127": 0.78, "sum over the atoms from the gas": 0.44}, "gap_eV": {"r²SCAN+rVV10": 2.95, "HSE06-D3(BJ)": 3.68}, "dipole_e_Å": 1.03, "other_bonds_since_the_reactants": "Ga10–Ga127 and H120–Ga127 formed"}, {"state": "the saddle", "is": "a saddle", "energy_eV": -0.99, "lengths_Å": {"Ga127–Ga6": 2.66, "Ga127–H125": 1.57, "Ga6–H125": 3.03}, "angles_deg": {"H125–Ga6–Ga127": 31, "Ga6–H125–Ga127": 61}, "imaginary_wavenumber_per_cm": 150, "stiff_vibrations_per_cm": [1439, 1457, 1855, 3037, 3124, 3148], "bonded_neighbours_Å": {"Ga6": "N20 1.94, N17 1.95, N16 1.99, Ga127 2.66", "H125": "Ga127 1.57", "Ga127": "H125 1.57, H120 1.94, C128 1.98, Ga6 2.66, Ga10 2.76"}, "bader_charges_e": {"Ga6": 1.35, "H125": -0.34, "Ga127": 0.64, "sum over the atoms from the gas": 0.32}, "gap_eV": {"r²SCAN+rVV10": 2.06, "HSE06-D3(BJ)": 2.64}, "dipole_e_Å": 0.8, "other_bonds_since_the_reactants": "Ga10–Ga127 and H120–Ga127 formed"}, {"state": "the path's end", "is": "a minimum", "energy_eV": -2.31, "lengths_Å": {"Ga127–Ga6": 2.46, "Ga127–H125": 1.55, "Ga6–H125": 3.96}, "stiff_vibrations_per_cm": [1447, 1459, 1966, 3028, 3103, 3111], "bonded_neighbours_Å": {"Ga6": "N20 1.94, N16 1.97, N17 1.99, Ga127 2.46", "H125": "Ga127 1.55", "Ga127": "H125 1.55, H120 1.84, H126 1.92, Ga6 2.46"}, "bader_charges_e": {"Ga6": 1.27, "H125": -0.33, "Ga127": 0.72, "sum over the atoms from the gas": 0.3}, "gap_eV": {"r²SCAN+rVV10": 3.16, "HSE06-D3(BJ)": 3.9}, "dipole_e_Å": 0.88, "other_bonds_since_the_reactants": "Ga10–C128, H120–Ga127 and H126–Ga127 formed, and Ga127–C128 parted"}]}, "structures": {"about": "Positions in Å of the reacting groups and the atoms that hold them, with the vacuum along +z. The slab is periodic in its plane, so two bonded atoms may be printed a cell apart. The minima and saddles are r²SCAN+rVV10's.", "the path's start": "Ga6 3.66 3.23 16.38; Ga10 3.65 6.32 16.46; N16 4.59 1.62 15.79; N17 1.83 3.17 15.73; N20 4.61 4.77 15.70; H120 1.26 4.83 18.00; H125 3.55 3.51 18.00; H126 0.95 1.65 18.06; Ga127 3.06 5.29 18.60; C128 2.88 4.99 20.51; H129 3.88 4.86 20.95; H130 2.40 5.85 20.98; H131 2.29 4.09 20.71", "the saddle": "Ga6 3.63 3.34 16.40; Ga10 3.64 6.22 16.35; N16 4.56 1.66 15.84; N17 1.81 3.17 15.73; N20 4.68 4.76 15.61; H120 1.13 4.78 18.04; H125 2.85 3.35 19.33; H126 0.94 1.64 18.07; Ga127 2.99 4.72 18.58; C128 3.14 6.25 19.83; H129 4.19 6.28 20.15; H130 2.89 7.21 19.38; H131 2.50 6.07 20.69", "the path's end": "Ga6 3.63 3.20 16.46; Ga10 3.68 6.36 16.55; N16 4.59 1.62 15.78; N17 1.83 3.18 15.62; N20 4.59 4.76 15.79; H120 1.13 4.43 17.98; H125 2.04 3.21 20.08; H126 1.16 1.88 17.99; Ga127 2.39 3.23 18.58; C128 3.65 6.35 18.52; H129 4.38 5.64 18.92; H130 3.91 7.34 18.91; H131 2.66 6.11 18.91"}, "notes_on_the_results": {"doubts": ["By the path's end, Ga10–C128, H120–Ga127 and H126–Ga127 formed, and Ga127–C128 parted too. The equation doesn't show that, and the energies include it."]}, "run_times": ["relaxations with the learned potential PET-MAD and D3(BJ) (126 atoms): 36 s on 8 vCPUs (AMD EPYC).", "search for the step's paths with the learned potential PET-MAD and D3(BJ) (131 atoms): 2,007 s on 16 vCPUs (Intel Xeon).", "r²SCAN+rVV10 relaxation in our DFT code, with the learned potential PET-MAD choosing the steps, 3 runs (126 to 131 atoms): 61 to 170 s each on 16 vCPUs (AMD EPYC).", "r²SCAN+rVV10 single point in our DFT code, with a search for lower electronic states, 6 runs (126 to 131 atoms): 111 to 339 s each on 16 vCPUs (AMD EPYC).", "r²SCAN+rVV10 relaxation of a molecule in our DFT code, with the learned potential PET-MAD choosing the steps (5 atoms): 35 s on 8 vCPUs (AMD EPYC).", "r²SCAN+rVV10 single point of a molecule in our DFT code, with a search for lower electronic states (5 atoms): 47 s on 8 vCPUs (AMD EPYC).", "r²SCAN+rVV10 search for saddles and their ends in our DFT code, with the learned potential PET-MAD choosing the steps (131 atoms): 1,954 s on 16 vCPUs (AMD EPYC).", "rev-vdW-DF2 single point of a molecule in our DFT code, with a search for lower electronic states (5 atoms): 20 s on 8 vCPUs (AMD EPYC).", "RPBE single point of a molecule in our DFT code, with a search for lower electronic states (5 atoms): 14 s on 8 vCPUs (AMD EPYC).", "HSE06-D3(BJ) single point of a molecule in our DFT code, with a search for lower electronic states (5 atoms): 26 s on 8 vCPUs (AMD EPYC).", "ωB97M-V single point of a molecule in our DFT code, with a search for lower electronic states (5 atoms): 63 s on 8 vCPUs (AMD EPYC).", "rev-vdW-DF2 single point in our DFT code, with a search for lower electronic states (126 atoms): 79 s on 16 vCPUs (AMD EPYC).", "RPBE single point in our DFT code, with a search for lower electronic states (126 atoms): 74 s on 16 vCPUs (AMD EPYC).", "HSE06-D3(BJ) single point in our DFT code, with a search for lower electronic states (126 atoms): 25 s on one H200.", "ωB97M-V single point in our DFT code, with a search for lower electronic states (126 atoms): 67 s on one H200.", "rev-vdW-DF2 single points on 3 structures in our DFT code, with a search for lower electronic states (131 atoms): 430 s on 16 vCPUs (AMD EPYC).", "RPBE single points on 3 structures in our DFT code, with a search for lower electronic states (131 atoms): 374 s on 16 vCPUs (AMD EPYC).", "HSE06-D3(BJ) single points on 3 structures in our DFT code, with a search for lower electronic states (131 atoms): 85 s on one H200.", "ωB97M-V single points on 3 structures in our DFT code, with a search for lower electronic states (131 atoms): 185 s on one H200.", "r²SCAN+rVV10 force constants by finite differences in our DFT code, 4 runs (126 to 131 atoms): 372 to 1,442 s each on 16 vCPUs (AMD EPYC).", "r²SCAN+rVV10 force constants by finite differences in our DFT code (5 atoms): 143 s on 8 vCPUs (AMD EPYC)."]}